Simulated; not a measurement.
{"fragment": "CH3NHCH", "formula": "C2H5N", "face": "Rh(111)", "about": "Part of a network of reactions for the thermal atomic layer deposition of Rh on itself. The slab was cut from the crystal at rev-vdW-DF2's lattice (a = 3.811 Å), and is 6.6 Å thick, with its lowest 50% of atoms held. In rev-vdW-DF2's tests of this slab with Cl, CO and an adatom, a finer k-mesh than the energies' moved an energy of adsorption by up to 0.01 eV (0.6%), a wider cell (where the site was the same) by 0.04 eV (2.1%), and more held layers by 0.06 eV (3.0%), where the percentages are of those energies' mean size. The clean slab has no moment in rev-vdW-DF2, but r²SCAN+rVV10 has a magnetic state that is 3 meV an atom lower, which isn't used.", "method": "Plane-wave PAW DFT. rev-vdW-DF2 made the structures and vibrations, from starts that learned potentials proposed, and r²SCAN+rVV10, optB88-vdW and RPBE are single points on those structures. optB88-vdW is close kin to rev-vdW-DF2, so their agreement shows little, and RPBE has no dispersion, so it binds large fragments too weakly. A star marks what is adsorbed. Each fragment is alone in its cell on a clean face, where a film that grows is crowded and rough. Energies are electronic, with no zero-point energy unless they say so. The slab is Rh64, with its lowest 32 atoms held, in a cell of 1.01 nm² by 25 Å, with a dipole correction. Its k-mesh is 2×2 shifted for structures and 3×3 shifted for energies, which are extrapolated from a Gaussian smearing of 0.2 eV. Each energy had a search for lower electronic states. rev-vdW-DF2's also tested for a magnet, and the other methods have spin only where it found one. Free molecules and solids were relaxed in rev-vdW-DF2 too, in cells and meshes of their own, and each method has one cutoff for them and the slab. Atoms count as bonded within 1.22 times the sum of their covalent radii plus 0.1 Å, and hollows of different stacking aren't told apart. Wavenumbers are with the slab held still, so by the reduced mass the stretch of a bond to one of its atoms is too low, by up to about half where that atom is much the lighter.", "search": "The learned potential PET-MAD relaxed 112 starts, which were made by docking it at random sites. It then tried 64 changes to the lowest. Another learned potential relaxed 144 more starts. DFT relaxed 3 of the proposed structures.", "known_errors": ["Against 9 binding energies of H, O and small molecules on Ru, Rh and Ir, derived from measurements, the mean absolute error was 0.33 eV (29% of the mean size) in rev-vdW-DF2, 0.49 (43%) in r²SCAN+rVV10, 0.33 (29%) in optB88-vdW and 0.29 (25%) in RPBE. In rev-vdW-DF2, all of them were too strong. RPBE's error is mostly that of NH₃ and two alkanes, which it binds too weakly or not at all. In rev-vdW-DF2, 7 differences between them of over 0.2 eV (0.61 on average) were 25% off, and 100% had the right sign. So rev-vdW-DF2 missed our pass mark (0.2 eV and 25%, with differences under 50% off and 85% right in sign). Trends between faces are barely tested. No measured case had a halogen, a precursor or a large ligand, or was on Mo or a compound.", "A random 75 early fragments were searched again, about three times as hard and from another seed. In rev-vdW-DF2 that found a state over 0.1 eV lower (3% of a mean formation energy) in 6 of them, by at most 0.8 eV. The larger ones among them had had about 50 to 65 starts on PET-MAD, where later ones have 112."], "formation_energy_eV": {"reaction": "2 CH4(g) + NH3(g) → CH3NHCH* + 3 H2(g)", "rev-vdW-DF2": 1.22, "r²SCAN+rVV10": 1.33, "optB88-vdW": 1.25, "RPBE": 2.51, "range": "1.29 eV, 82% of their mean size (0.11 eV without RPBE)", "signs": "agree"}, "in_rev-vdW-DF2": {"bonded": "C to 2 Rh; N to 1 Rh", "bonds_to_the_slab_Å": {"C1–Rh(s)": [2.03, 2.04], "N3–Rh(s)": [2.12]}, "own_bonds_Å": {"C1–H2": 1.11, "C1–N3": 1.47, "N3–H4": 1.03, "N3–C5": 1.48, "C5–H6": 1.1, "C5–H7": 1.1, "C5–H8": 1.1}, "bader_charge_e": -0.08, "bader_charges_e": {"C1": 0.05, "H2": 0.05, "N3": -0.94, "H4": 0.38, "C5": 0.29, "H6": 0.04, "H7": 0.02, "H8": 0.04}, "work_function_eV": {"clean": 5.43, "with_it": 4.48}, "d_band_centre_of_the_bonded_atoms_when_clean_eV": -1.77, "largest_move_of_a_slab_atom_Å": 0.12, "wavenumbers_cm-1": "109 142 211 236 298 405 469 579 639 846 918 1024 1088 1109 1176 1343 1384 1423 1431 2905 2916 2989 3038 3303", "poses_and_their_eV_above_it_on_the_structures_mesh": [["C to 2 Rh; N to 1 Rh", 0.0], ["C to 1 Rh", 0.39], ["C to 2 Rh", 0.43]], "structure_Å": "C1 0.00 0.00 1.61; H2 0.03 -0.73 2.44; N3 -0.03 1.39 2.06; H4 -0.96 1.64 2.42; C5 1.01 1.80 3.03; H6 0.92 2.87 3.23; H7 0.90 1.22 3.96; H8 2.00 1.59 2.59; Rh(s) -1.33 -0.29 0.11; Rh(s) 1.36 -0.28 0.12; Rh(s) 0.02 2.11 0.07"}, "run_times": ["a search for a fragment's poses with the learned potential PET-MAD (72 atoms): 712 s on 16 vCPUs (Intel Xeon).", "relaxations with a learned potential, and not DFT (72 atoms): 16 s on one shared H100.", "rev-vdW-DF2 relaxation of a slab, 4 runs (64 to 72 atoms): 27 to 680 s each on 16 vCPUs (AMD EPYC, Intel Xeon).", "rev-vdW-DF2 single point on a slab, with a search for lower electronic states, 3 runs (64 to 72 atoms): 18 to 303 s each on 16 vCPUs (AMD EPYC).", "r²SCAN+rVV10 single point on a slab, with a search for lower electronic states, 2 runs (64 to 72 atoms): 101 to 153 s each on 16 vCPUs (AMD EPYC).", "optB88-vdW single point on a slab, with a search for lower electronic states, 2 runs (64 to 72 atoms): 40 to 87 s each on 16 vCPUs (AMD EPYC, Intel Xeon).", "RPBE single point on a slab, with a search for lower electronic states, 2 runs (64 to 72 atoms): 29 to 41 s each on 16 vCPUs (AMD EPYC).", "rev-vdW-DF2 force constants of an adsorbate by finite differences in the DFT code, 2 runs (72 atoms): 407 to 532 s each on 16 vCPUs (Intel Xeon)."]}